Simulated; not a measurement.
{"formula": "YCuGe", "space_group": "P6_3/mmc", "property": "electric field gradients and quadrupole couplings", "method": {"name": "r²SCAN", "program": "dft", "known_error": "In our tests on 74 crystals, 83 quadrupole couplings of various elements lay typically 10% from the measured ones, and within 25% four times in five, though small ones can be far off."}, "notes": ["The gradients are for atoms at rest. Vzz is the tensor's principal value of largest size. A coupling is the size of eQVzz/h, for the isotope's tabulated quadrupole moment Q (Stone, IAEA, INDC(NDS)-0833, 2021)."], "caution": "Some of these results are doubtful; see the notes after them.", "structure": {"cell": {"a": 4.18, "c": 7.583}, "sites": [["Y", "2a", 0, 0, 0], ["Cu", "2c", "1/3", "2/3", 0.25], ["Ge", "2d", "1/3", "2/3", 0.75]], "relaxed_in": "r²SCAN", "starting_structure": "a calculated one from the Alexandria database"}, "values": {"sites": {"Y": {"Vzz_1e21_V_per_m2": -1.04, "asymmetry": 0.0}, "Cu": {"Vzz_1e21_V_per_m2": 6.99, "asymmetry": 0.0, "Vzz_axis": "along c", "isotope": "63Cu", "quadrupole_coupling_size_MHz": 37.2, "highest_NQR_line_MHz": 18.6}, "Ge": {"Vzz_1e21_V_per_m2": 0.52, "asymmetry": 0.0, "isotope": "73Ge", "quadrupole_coupling_size_MHz": 2.48, "highest_NQR_line_MHz": 0.413}}}, "ground_state": {"method": "r²SCAN", "program": "dft", "energy_above_hull_meV_per_atom": 0, "magnetic_order": "none"}, "notes_on_the_results": {"notes": ["By Löwdin's projections, Cu's d orbitals hold 9.71 electrons, and dxy + dx²−y² − (dxz + dyz)/2 − dz² is −0.06, with z along the axis of Vzz. These counts move charge from anions to cations, so they compare only between sites with like neighbours, and to about 0.03 electron. A positive imbalance makes Vzz more positive, but uneven p orbitals, which aren't counted, often outweigh it.", "At Y and Ge, a coarser mesh of k-points may change the gradient by up to a quarter, or by 0.04 × 10²¹ V/m² where it is small.", "The remaining notes are on the crystal's structure and ground state.", "The crystal's relaxation began in space group P6_3mc with 6 atoms in the primitive cell, and ended within 0.03 Å of the higher symmetry of space group P6_3/mmc.", "Learned potentials relaxed some other structures of this formula and put them higher, and DFT didn't calculate them, so one may still be lower."]}, "run_times": {"this_property": ["r²SCAN single point with electric field gradients (6 atoms, 4,400 k-points): 10 s on 16 vCPUs (AMD EPYC).", "r²SCAN single point with electric field gradients (6 atoms, 2,025 k-points): 20 s on 4 vCPUs (AMD EPYC).", "r²SCAN single point (6 atoms, 1,008 k-points): 20 s on 4 vCPUs (AMD EPYC).", "Together these used 5.3 vCPU-minutes."]}}